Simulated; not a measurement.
{"formula": "Ca2AuGa", "space_group": "P2_1/m", "property": "relaxed structure and formation energy", "method": {"name": "r²SCAN", "program": "our DFT code", "known_error": "On alloys and other crystals with few anions or none in our tests, it missed measured formation enthalpies by 0.05 eV per atom and volumes by 1.5% on average. Its competing phases and elements may have used any of our builds. Put on one zero, their energies agreed within 0.13 meV per atom in nine of ten, but about one magnetic run in fifty ended in another state."}, "notes": ["A learned potential took the relaxation's first steps, and DFT finished it. No distortion of lower symmetry was looked for, except any that an order of spins or orbitals brings, so the crystal may be unstable against one.", "The values with spin–orbit coupling rest on a further run, with no atom moved. All the others leave it out. In our tests on six compounds, our DFT code and VASP differed by 0.01 eV per atom on average in the coupling's effect on the formation energy.", "The hull is built from a list of measured and predicted phases of these elements, in the same method. Most of those were relaxed by a learned potential and then loosely by DFT, which in a few left the potential's cell as it was.", "In our tests the cohesive energies of 22 transition metals missed by 0.4 eV per atom on average, and a compound carries its elements' errors in proportion.", "The states at the Fermi level are averaged over about 0.1 eV.", "A label such as Ca1 counts that element's sites, in the structure's order.", "The formation energy is relative to fcc Ca, fcc Au and α-Ga.", "Our list of phases has no other structure of this formula, so none was compared."], "values": {"formation_energy_eV_per_atom": -0.651, "energy_above_hull_meV_per_atom": 43, "cohesive_energy_eV_per_atom": 3.26, "band_gap_eV": 0.0, "states_at_fermi_level_per_eV_per_atom": 0.69, "unenhanced_sommerfeld_coefficient_mJ_per_K2_per_mol_of_atoms": 1.62, "density_g_per_cm3": 5.55, "volume_Å3_per_atom": 25.95, "magnetic_order": "none", "formation_energy_with_spin_orbit_eV_per_atom": -0.663, "band_gap_with_spin_orbit_eV": 0.0, "states_at_fermi_level_with_spin_orbit_per_eV_per_atom": 0.74, "dimensions_of_bonding": 3, "is_polar": false, "nearest_neighbours_Å": {"Au–Ga": 2.63, "Ca–Ga": 3.13, "Ca–Au": 3.17}, "neighbours": {"Ca1": "4 Ga (1 at 3.13, 1 at 3.16 and 2 at 3.22 Å), 3 Au (2 at 3.17 and 1 at 3.18 Å) and 6 Ca (2 at 3.79, 2 at 3.87 and 2 at 3.94 Å)", "Ca2": "4 Au (2 at 3.17, 1 at 3.18 and 1 at 3.19 Å), 3 Ga (1 at 3.18 and 2 at 3.22 Å) and 6 Ca (2 at 3.79, 2 at 3.83 and 2 at 3.87 Å)", "Au": "2 Ga at 2.63 Å (112° apart) and 7 Ca (4 at 3.17, 2 at 3.18 and 1 at 3.19 Å)", "Ga": "2 Au at 2.63 Å (112° apart) and 7 Ca at 3.13 to 3.22 Å"}, "lowest_mixture_of_other_formulas": [{"formula": "Ca5Au4", "space_group": "P2_1/c", "share_of_atoms": 0.562, "formation_energy_eV_per_atom": -0.795, "structure_is_from": "the Materials Project"}, {"formula": "Ca3Ga5", "space_group": "Cmcm", "share_of_atoms": 0.25, "formation_energy_eV_per_atom": -0.588, "structure_is_from": "the Materials Project"}, {"formula": "CaGa", "space_group": "Cmcm", "share_of_atoms": 0.188, "formation_energy_eV_per_atom": -0.534, "structure_is_from": "the Materials Project"}], "energy_above_that_mixture_meV_per_atom": 43}, "structure": {"cell": {"a": 5.877, "b": 4.35, "c": 8.54, "beta": 108.01}, "sites": [["Ca", "2e", 0.2066, 0.25, 0.4223], ["Ca", "2e", 0.7226, 0.25, 0.9339], ["Au", "2e", 0.1564, 0.25, 0.7829], ["Ga", "2e", 0.6422, 0.25, 0.2855]], "relaxed_in": "r²SCAN", "before_relaxation": {"source": "a calculated one from the Alexandria database", "space_group": "P2_1/m", "cell": {"a": 5.924, "b": 4.479, "c": 8.453, "beta": 110.01}, "sites": [["Ca", "2e", 0.2083, 0.25, 0.4234], ["Ca", "2e", 0.7246, 0.25, 0.9322], ["Au", "2e", 0.1572, 0.25, 0.7836], ["Ga", "2e", 0.6401, 0.25, 0.2846]]}}, "notes_on_the_results": {"notes": ["No lower state came from starting with parallel or opposed spins."]}, "run_times": {"relaxation_and_ground_state": ["The learned potential PET-MAD, first guess at the structure, which DFT may not use (8 atoms): 12 s on 4 vCPUs (AMD EPYC).", "Our DFT code, r²SCAN single point, 8 runs (8 atoms): from 7 s (160 k-points, light settings) to 34 s (160 k-points, spin-polarised, light settings) on 4 vCPUs (AMD EPYC), summing to 2.4 min.", "Our DFT code, r²SCAN single point, 5 runs: from 13 s (8 atoms, 420 k-points) to 27 s (16 atoms, 84 k-points, spin-polarised, light settings) on 16 vCPUs (AMD EPYC), summing to 1.8 min.", "Our DFT code, r²SCAN relaxation, 2 runs (8 atoms): 17 s (200 k-points, 6 steps) and 29 s (420 k-points, 7 steps) on 16 vCPUs (AMD EPYC).", "Our DFT code, r²SCAN single point with band energies (8 atoms, 240 k-points, bands at 306 k-points): 13 s on 16 vCPUs (AMD EPYC).", "Our DFT code, r²SCAN single point with density of states (8 atoms, 96 k-points, 768-point k-mesh for the density of states): 11 s on 16 vCPUs (AMD EPYC).", "Our DFT code, r²SCAN+SOC single point with density of states (8 atoms, 96 k-points, 768-point k-mesh for the density of states): 63 s on 16 vCPUs (Intel Xeon).", "Together these used 74 vCPU-minutes."]}}